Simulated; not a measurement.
{"film": "amorphous Al₂SiO₅", "guest": "Al", "charge": "+3", "method": "Plane-wave PAW DFT in our DFT code, at Γ, in fixed periodic cells with one added atom of the guest. Many starts were proposed by a learned potential, and r²SCAN found every structure here, with a cutoff of 330 eV, coarse grids and a held total spin. Energies are single points at those structures, with a free spin and the program's search for lower electronic states, in r²SCAN, r²SCAN+rVV10 and PBEsol at 570 eV, and in HSE06 and DD-PBE0 at 510 eV. (The cutoffs are smooth, and the program's warnings quote their upper ends, 10% higher.) Another method may prefer another site, spin or path than r²SCAN's. DD-PBE0 is PBE0 with 1/ε∞ of exact exchange, here 0.39. A full shell with a wide gap was tested for a magnetic state only in r²SCAN. There is no spin–orbit coupling, and no thermal or zero-point term. A cell's highest filled and lowest empty Kohn–Sham levels are given where they lie at the guest, shifted for its images, which can put them outside the gap.", "cells": "The film is modelled by 6 periodic cells, with no surface, which were chosen from 8 for a low energy, a wide gap and few dangling bonds. First the learned potential PET-MAD-S 1.6 quenched them from the melt at a median rate of about 70 K/ps, with springs to keep hot anions from pairing. r²SCAN, in an earlier build of our DFT code, then aged each by keeping whichever of over 100 local disturbances lowered it, and r²SCAN+rVV10 relaxed it to zero stress. This record uses 2 of them.", "check_against_measurements": "This film and charge haven't been checked. In the method's main check, which it missed, singly charged ions' barriers in SiO₂ and As₂Se₃ were about a quarter too low. Six looser comparisons were from 56% too low to 31% too high, and four disputed or doubtful measurements were missed by factors of 2 to 9.", "known_errors": "Cells' barriers scatter by a median 21% of their mean. A missed chain leaves a barrier too high, and a missed site too low. Searched twice as hard from another seed, 11 barriers under 2.8 eV moved by a mean of 7% (37% at worst). Higher ones are usually too high: 11 moved by a mean of 12% (39% at worst), mostly downwards. The RPA, at r²SCAN's structures, differed from 113 full shells' barriers by a mean of 4%, and VASP's r²SCAN from 14 barriers by 1%. In cells four times as large, 9 barriers at charge +1 moved by a mean of 1.4%, and 3 other saddles weren't found again. Real films have rarer and deeper traps, and other defects, than a few small cells do.", "film_alone": {"atoms_in_a_cell": {"Al": 28, "O": 70, "Si": 14}, "density_g_per_cm3": 2.85, "r²SCAN_permittivity_at_Γ_as_a_median_of_three_cells": {"static": 6.53, "optical": 2.55}, "gap_at_Γ_eV": {"r²SCAN": 4.64, "r²SCAN+rVV10": 4.55, "PBEsol": 3.92, "HSE06": 5.75, "DD-PBE0": 7.94}}, "definitions": "A cell's barrier is the highest top on the lowest chain of hops found that takes the guest from its lowest site to a site at least 10 Å away, and counts from the lowest site. The search, in r²SCAN, pulled the guest from the low sites in many directions, ran elastic bands between some of them, converged the saddles that mattered, and relaxed to both sides of each. The other methods were run only at the first site and r²SCAN's one or two highest tops, so they can miss their own highest. It's that atom's own barrier, with no field and no other defect. The charge is the whole cell's, and the barrier has no correction for its images. The film's strain energy is that of its atoms as they stand, with the guest taken away, over the untouched film. Its lasting change compares the last site with the first, each emptied and relaxed. Two of the film's atoms count as bonded up to 0.33 Å over their covalent radii's sum, unless both are Si, Ge, B or P and they share two or more N, O or C neighbours. A bond is listed as broken or made only if their distance also changes by over 0.5 Å, and a metal's contacts with metals, Si or Ge aren't listed.", "this_charge's_mean_energy_over_the_stablest_at_mid-gap_eV": {"r²SCAN": 0.0, "HSE06": 0.0}, "mean_barrier_eV": {"r²SCAN": 3.05, "r²SCAN+rVV10": 3.04, "PBEsol": 3.01, "HSE06": 3.12, "DD-PBE0": 3.29}, "methods_spread_percent_of_r²SCAN's": 9, "methods_agree_on_the_cells'_order": true, "rates": {"about": "log₁₀ of the rate a second of such a move, from each method's mean barrier, with an assumed prefactor of 10¹³ a second, no field, and the film and the charge unchanged. An error of 0.2 eV is 1.5 powers of ten at 400 °C.", "100 °C": {"r²SCAN": -28.2, "r²SCAN+rVV10": -28.1, "PBEsol": -27.7, "HSE06": -29.1, "DD-PBE0": -31.4, "r²SCAN's_slowest_and_fastest_cells": [-30.7, -25.6]}, "400 °C": {"r²SCAN": -9.8, "r²SCAN+rVV10": -9.8, "PBEsol": -9.5, "HSE06": -10.4, "DD-PBE0": -11.6, "r²SCAN's_slowest_and_fastest_cells": [-11.2, -8.4]}}, "by_cell": {"cell 1": {"search": "5 paths that a learned potential proposed, 527 pulls (8 of them drawing together atoms of the film that had lost a bond) and 14 bands met 240 sites and 59 converged saddles, in 20,153 force calls, of which the last 7,773 gained little or nothing.", "barrier_eV": {"r²SCAN": 3.24, "r²SCAN+rVV10": 3.22, "PBEsol": 3.13, "HSE06": 3.37, "DD-PBE0": 3.59, "RPA on r²SCAN's orbitals, at Γ only, with a screening cutoff of 400 eV": 3.31}, "r²SCAN": {"lowest_site": {"film's_bonds_changed": {"broken": {"Al–O": 7}, "made": {"Al–O": 6}}, "neighbours_Å": "O 1.74, O 1.81, O 1.83, O 1.89, O 1.89", "guest's_Bader_charge_e": 2.59, "cell's_moment_μB": 0, "film's_strain_energy_eV": 8.03, "atoms_within_3.6_Å_of_the_guest_xyz": "O 1.07 -0.60 -1.24; O 0.71 0.91 1.39; O -0.16 1.62 -0.83; O 0.18 -1.38 1.28; O -1.85 -0.15 -0.38; Si 1.16 -0.40 2.26; Al -1.71 1.29 -1.56; Al 1.17 2.39 0.14; Si 0.83 -0.03 -2.70; O -0.78 0.13 -2.92; Al -0.50 -2.91 0.81; Si -3.01 -0.95 0.42; O 2.89 1.60 -0.01; O -2.26 -2.29 1.07; O 2.66 -0.88 2.02; O 0.04 -3.52 -0.67"}, "highest_top": {"distance_from_the_lowest_site_Å": 6.8, "film's_bonds_changed_since_then": {"broken": {"Al–O": 13, "Si–O": 1}, "made": {"Al–O": 9, "Si–O": 1}}, "neighbours_Å": "O 1.74, O 1.78, O 1.88, O 1.95, O 2.34", "guest's_Bader_charge_e": 2.58, "cell's_moment_μB": 0, "film's_strain_energy_eV": 7.49, "atoms_within_3.6_Å_of_the_guest_xyz": "O 0.38 1.61 -0.55; O 0.68 -0.73 -1.48; O -1.25 0.45 1.32; O -1.52 -1.16 -0.36; O 1.22 -1.75 0.96; Si -2.05 -1.12 1.19; Al -0.81 -1.76 -1.87; Al 1.47 -2.14 -0.74; Al 2.01 1.44 -1.49; O 2.91 0.36 -0.01; Si -2.38 1.67 0.96; Al 0.01 3.28 -0.02; O -1.36 -2.25 2.01; O 0.15 -3.16 -1.29; O -1.66 3.11 0.70"}, "hops": [{"top_eV": 3.19, "neighbours_at_the_top_Å": "O 1.88, O 1.89, O 1.90, O 1.99, O 2.44", "next_site_eV": 2.33, "neighbours_there_Å": "O 1.77, O 1.80, O 1.85, O 1.85, O 2.01", "guest_moves_Å": 2.3, "film's_largest_move_Å": 1.6, "lesser_sites_passed": 5}, {"top_eV": 3.1, "neighbours_at_the_top_Å": "O 1.75, O 1.75, O 1.80, O 2.09, O 2.42", "next_site_eV": 1.12, "neighbours_there_Å": "O 1.79, O 1.85, O 1.86, O 1.87, O 1.88", "guest_moves_Å": 3.8, "film's_largest_move_Å": 2.3, "lesser_sites_passed": 4}, {"top_eV": 2.71, "neighbours_at_the_top_Å": "O 1.67, O 1.82, O 1.96, O 2.07", "next_site_eV": 0.6, "neighbours_there_Å": "O 1.78, O 1.81, O 1.88, O 1.94, O 1.99", "guest_moves_Å": 4.1, "film's_largest_move_Å": 2.2, "lesser_sites_passed": 8}, {"top_eV": 3.24, "neighbours_at_the_top_Å": "O 1.74, O 1.78, O 1.88, O 1.95, O 2.34", "next_site_eV": 2.19, "neighbours_there_Å": "O 1.73, O 1.79, O 1.81, O 1.82", "guest_moves_Å": 3.3, "film's_largest_move_Å": 1.9, "lesser_sites_passed": 3}, {"top_eV": 3.1, "neighbours_at_the_top_Å": "O 1.73, O 1.85, O 1.85, O 2.08, O 2.27", "next_site_eV": 1.26, "neighbours_there_Å": "O 1.71, O 1.79, O 1.80, O 1.86", "guest_moves_Å": 3.3, "film's_largest_move_Å": 1.5, "lesser_sites_passed": 4}, {"top_eV": 3.19, "neighbours_at_the_top_Å": "O 1.88, O 1.89, O 1.90, O 1.98, O 2.45", "next_site_eV": 1.79, "neighbours_there_Å": "O 1.72, O 1.74, O 1.76, O 1.78", "guest_moves_Å": 2.7, "film's_largest_move_Å": 1.3, "lesser_sites_passed": 6}], "film's_bonds_changed_at_the_end": {"broken": {"Al–O": 4}, "made": {"Al–O": 6}}, "lasting_change_in_the_film_eV": 0.07}}, "cell 2": {"search": "19 paths that a learned potential proposed, 526 pulls and 22 bands met 242 sites and 80 converged saddles, in 19,974 force calls, of which the last 4,619 gained little or nothing. It had gone on from a lower site that was found after it first ended.", "barrier_eV": {"r²SCAN": 2.86, "r²SCAN+rVV10": 2.86, "PBEsol": 2.9, "HSE06": 2.88, "DD-PBE0": 2.98}, "r²SCAN": {"lowest_site": {"film's_bonds_changed": {"broken": {"Al–O": 7}, "made": {"Al–O": 6}}, "neighbours_Å": "O 1.75, O 1.76, O 1.83, O 1.88, O 2.42", "guest's_Bader_charge_e": 2.59, "cell's_moment_μB": 0, "film's_strain_energy_eV": 8.3, "atoms_within_3.6_Å_of_the_guest_xyz": "O -1.73 -0.14 -0.16; O 0.71 1.53 0.49; O 0.46 -0.39 -1.73; O -0.07 -0.96 1.61; O 2.10 -1.09 0.55; Si 1.52 -1.13 2.05; Al -0.22 1.02 -2.71; O -0.72 2.32 -1.65; Al 0.10 2.56 1.81; Al -2.86 -0.84 1.01; Al -2.56 -0.82 -1.65; Al 0.37 -2.22 -2.25; O -1.48 1.98 2.12; O -1.49 -2.28 -2.02; Al 2.10 2.66 0.22; O -1.84 0.27 -2.87; Al -0.71 -2.54 2.33"}, "highest_top": {"distance_from_the_lowest_site_Å": 4.1, "film's_bonds_changed_since_then": {"broken": {"Al–O": 9}, "made": {"Al–O": 8}}, "neighbours_Å": "O 1.70, O 1.82, O 1.84, O 1.89", "guest's_Bader_charge_e": 2.58, "cell's_moment_μB": 0, "film's_strain_energy_eV": 6.76, "atoms_within_3.6_Å_of_the_guest_xyz": "O -0.84 -0.72 1.29; O 1.39 -1.12 -0.33; O -1.32 0.89 -0.93; O 1.08 1.06 -1.13; Si -0.25 2.07 -1.52; Si 2.35 -0.12 -1.27; Al -1.60 0.72 2.36; O 0.09 1.15 2.72; O -0.16 -2.97 0.02; Si 1.39 -2.60 0.49; Al -1.23 -2.40 1.43; Al -3.17 0.36 -0.50; O -0.24 3.24 -0.47; O 1.30 -2.28 2.04; O -3.07 0.37 1.25"}, "hops": [{"top_eV": 2.38, "neighbours_at_the_top_Å": "O 1.73, O 1.74, O 1.76, O 1.89", "next_site_eV": 1.11, "neighbours_there_Å": "O 1.75, O 1.76, O 1.80, O 1.90", "guest_moves_Å": 0.6, "film's_largest_move_Å": 1.9, "lesser_sites_passed": 1}, {"top_eV": 2.15, "neighbours_at_the_top_Å": "O 1.74, O 1.76, O 1.82, O 2.12", "next_site_eV": 1.41, "neighbours_there_Å": "O 1.76, O 1.77, O 1.88, O 1.97, O 1.99", "guest_moves_Å": 1.5, "film's_largest_move_Å": 1.2, "lesser_sites_passed": 3}, {"top_eV": 2.86, "neighbours_at_the_top_Å": "O 1.70, O 1.82, O 1.84, O 1.89", "next_site_eV": 0.93, "neighbours_there_Å": "O 1.79, O 1.86, O 1.90, O 1.94, O 1.96", "guest_moves_Å": 3.7, "film's_largest_move_Å": 1.7, "lesser_sites_passed": 6}, {"top_eV": 2.79, "neighbours_at_the_top_Å": "O 1.80, O 1.80, O 1.88, O 1.89", "next_site_eV": 0.62, "neighbours_there_Å": "O 1.85, O 1.86, O 1.90, O 1.90, O 2.02", "guest_moves_Å": 3.2, "film's_largest_move_Å": 1.5, "lesser_sites_passed": 5}, {"top_eV": 2.55, "neighbours_at_the_top_Å": "O 1.81, O 1.89, O 1.99, O 2.00, O 2.45", "next_site_eV": 1.47, "neighbours_there_Å": "O 1.85, O 1.89, O 1.92, O 2.02, O 2.03, O 2.04", "guest_moves_Å": 5.0, "film's_largest_move_Å": 1.1, "lesser_sites_passed": 5}, {"top_eV": 2.6, "neighbours_at_the_top_Å": "O 1.79, O 1.80, O 1.80, O 1.91", "next_site_eV": 2.51, "neighbours_there_Å": "O 1.75, O 1.78, O 1.80, O 1.85", "guest_moves_Å": 1.6, "film's_largest_move_Å": 0.6}], "film's_bonds_changed_at_the_end": {"broken": {"Al–O": 9, "Si–O": 2}, "made": {"Al–O": 9, "Si–O": 2}}, "lasting_change_in_the_film_eV": -1.26}}}, "run_times": ["further relaxations at one charge, in r²SCAN at the searches' cutoff, in our DFT code, 2 runs (113 atoms): 728 to 1,050 s each on 8 vCPUs (AMD EPYC).", "a stretch of the search for hops, in r²SCAN at the searches' cutoff, in our DFT code, 9 runs (113 atoms): 2,412 to 7,418 s each on 8 vCPUs (AMD EPYC).", "searches for saddles and their ends with a learned potential, and not DFT, 6 runs (113 atoms): 224 to 945 s each on one shared H100.", "saddles from proposed paths, in r²SCAN at the searches' cutoff, in our DFT code, 2 runs (113 atoms): 1,793 to 1,837 s each on 8 vCPUs (AMD EPYC).", "single points in r²SCAN, with the search for lower states, in our DFT code, 9 runs (112 to 113 atoms): 40 to 291 s each on 8 vCPUs (AMD EPYC, AMD EPYC 9755, Intel Xeon).", "single points in r²SCAN, then r²SCAN+rVV10, then PBEsol, with the search for lower states, in our DFT code, 6 runs (113 atoms): 60 to 85 s each on 8 vCPUs (AMD EPYC, AMD EPYC 9755, Intel Xeon).", "single points in HSE06, then DD-PBE0, with the search for lower states, in our DFT code, 4 runs (113 atoms): 12 to 14 s each on one H200.", "relaxations of the film with the guest taken out, in r²SCAN at the searches' cutoff, in our DFT code, 3 runs (112 atoms): 200 to 320 s each on 4 vCPUs (AMD EPYC, AMD EPYC 9755).", "single point with r²SCAN, then the RPA, in our DFT code, 3 runs (113 atoms): 29 to 30 s each on one H200.", "bands that could complete a lower chain, in r²SCAN at the searches' cutoff, in our DFT code (113 atoms): 42 s on one H100.", "a stretch of the search for hops, in r²SCAN at the searches' cutoff, in our DFT code, 2 runs (113 atoms): 305 to 537 s each on one H100.", "saddles from proposed paths, in r²SCAN at the searches' cutoff, in our DFT code (113 atoms): 196 s on one H100.", "single points in HSE06, then DD-PBE0, with the search for lower states, in our DFT code, 2 runs (113 atoms): 14 to 16 s each on one H100."]}